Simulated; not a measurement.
{"formula": "PdPt3Sb2", "space_group": "C2/m", "property": "orbital make-up of the electronic states", "method": {"name": "r²SCAN, with Löwdin's projections of the states", "program": "our DFT code", "known_error": "In our tests on 61 crystals, our DFT code and VASP agreed within 0.05 eV on a centre and 1 point on a share nine times in ten, but another choice of orbitals often changes a share by 10 to 60% of itself, and typically moves a centre by 0.1 eV, or by 0.3 for an early metal's d and 0.7 for a metal's p."}, "notes": ["Our DFT code projects the states on free atoms' orbitals, made orthogonal by Löwdin's method, and our own script averages over energy, so counts and shares are approximate.", "A shell's centre is the mean energy of the middle 80% of its filled states, over all its element's atoms, and its marks are the means around their 10% and 90% points. Its count includes its share of the bonds, so a formally empty shell has one too.", "Energies are from the Fermi level, and states are counted down to −12 eV, or −17 for Sb 5s and Sb 5p. A shell may have gaps between its marks, so its centre is a mean and needn't be a level. Weight in a distant band can pull a mark far out, and the centre too.", "Densities of states are of both spins, and are converged to about 5%, except beside narrow peaks and in dips. Those at the Fermi level are averaged over about 0.1 eV, so beside a steep edge they take in its tail.", "The rest of the states lies in shells that aren't named, such as most elements' outer s, or in no orbital, as between the atoms. Most metals' empty p shells aren't projected on, so their neighbours' counts and shares take in part of that weight.", "These states are calculated without spin–orbit coupling, which would split Pt 5d and Sb 5p."], "values": {"filled_shells": {"Pd 4d": {"electrons_per_atom": 9.4, "centre_eV": -3.06, "lower_mark_eV": -5.3, "upper_mark_eV": -1.5}, "Pt 5d": {"electrons_per_atom": 9.1, "centre_eV": -3.58, "lower_mark_eV": -5.9, "upper_mark_eV": -1.6}, "Sb 5s": {"electrons_per_atom": 1.6, "centre_eV": -10.39, "lower_mark_eV": -12.1, "upper_mark_eV": -2.9}, "Sb 5p": {"electrons_per_atom": 3.2, "centre_eV": -4.9, "lower_mark_eV": -7.3, "upper_mark_eV": -1.1}}, "states_at_the_fermi_level_per_eV_per_atom": 0.34, "mean_states_per_eV_per_atom_in_ranges_from_the_fermi_level": {"−1.5 to 0 eV": 0.54, "−0.3 to 0 eV": 0.29, "0 to 0.3 eV": 0.4, "0 to 1.5 eV": 0.42}, "shares_at_the_fermi_level_percent": {"Pt 5d": 39, "Sb 5p": 29, "Pd 4d": 10, "Sb 5s": 8, "the rest": 14}, "states_at_the_fermi_level_per_eV_per_atom_of_its_element": {"Pd 4d": 0.2, "Pt 5d": 0.26, "Sb 5s": 0.083, "Sb 5p": 0.29}}, "structure": {"cell": {"a": 15.998, "b": 4.079, "c": 6.751, "beta": 97.62}, "sites": [["Pd", "4i", 0.1432, 0, 0.246], ["Pt", "4i", 0.0595, 0, 0.6653], ["Pt", "4i", 0.3289, 0, 0.4663], ["Pt", "4i", 0.3675, 0, 0.0478], ["Sb", "4i", 0.2279, 0, 0.7756], ["Sb", "4i", 0.468, 0, 0.7554]], "relaxed_in": "r²SCAN", "starting_structure": "a calculated one from the Alexandria database"}, "ground_state": {"method": "r²SCAN", "program": "our DFT code", "energy_above_hull_meV_per_atom": 94, "magnetic_order": "none"}, "notes_on_the_results": {"notes": ["Within 1.5 eV of the Fermi level the density of states, per eV and atom and averaged over about 0.1 eV, is highest (0.87) at −1.25 eV. Within 1.5 eV of the Fermi level it is lowest (0.28) at −0.20 eV."]}, "run_times": {"this_property": ["Our DFT code, r²SCAN single point with density of states (12 atoms, 486 k-points, 2,890-point k-mesh for the density of states): 3.3 min on 16 vCPUs (Intel Xeon)."]}}